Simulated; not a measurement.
{"material": "amorphous SiO₂/largely crystalline HfO₂ with an oxide layer of 75% Tm and 25% Po", "family": "dipole layers between amorphous silica and largely crystalline hafnia", "design": {"dopant": "Po", "codopant": "Tm", "share": 75}, "added_cations_1e14_per_cm2": {"Po": 1.81, "Tm": 5.44}, "method": "Learned potentials made this structure. NEP89 quenched the two films, and PET-MAD relaxed them, and then, with every mass set to 25 u, melted the middle of the stack at 5000 K, held it at 3200 K for 4.5 ps, cooled it to 1400 K in 9 ps and then to 100 K, and relaxed it. r²SCAN in our DFT code at 500 eV (PAW, Γ point, dipole correction) then relaxed it for up to 12 steps, towards 0.12 eV/Å. Atoms tagged 0 stayed where the potentials put them, and those tagged 2 moved as one body. The undoped stacks' and crystalline oxides' values were calculated beforehand in our DFT code, with the same PAW files. A threshold shift is the vacuum step of a blank, which is the same stack with a layer of HfO₂, less this stack's. The learned potential is poor for open 4f shells, so it melted Lu in place of Tm, and only the DFT relaxation tells the two apart. There Tm is trivalent, with its 4f electrons held in the core, so their levels are left out of the gap.", "check_against_measurements": "This method missed its check: for six elements, differences between mean shifts were 0.32 V off, where 0.25 was allowed and predicting no change gives 0.44. That supports a large change's direction, and not its size. The other quantities are unchecked. No measured shift was compared for Po. No measured shift was compared for Tm.", "limits": "There is no silicon channel, gate metal or fixed charge, and the layer was put at the interface by hand. The potentials have no explicit long-range electrostatics. PET-MAD's energies favour large dipoles more than r²SCAN's do, so it probably exaggerates differences between layers. The slab's free faces can set its gap. The melt's height is fixed by an assumed volume for each oxide, which the added thickness mostly repeats.", "note": "This is one small glass. Its step scatters from glass to glass by 0.6 to 1.2 V, depending on the layer, so only the mean of many is a prediction. A state's shares are as our DFT code divides it among the atoms, and another division would give other shares.", "caution": "Some of these results are doubtful; see the notes after them.", "zero_of_the_shifts": "The blank only adds HfO₂ to HfO₂, which should shift nothing, yet its vacuum step lies 0.26 ± 0.05 V from that of the stack with no layer, for an unknown cause. So the zero of these shifts is unsure by about that much, and those from the blank were mostly more negative than the measured ones.", "threshold_shift_of_all_cells_V": {"mean": -0.529, "standard_error": 0.073, "cells": 125, "mean_from_the_stack_with_no_layer": -0.262}, "r2SCAN": {"vacuum_step_hafnia_less_silica_eV": -1.447, "slab_gap_eV": 4.031, "highest_filled_state_shares": {"O": 0.95, "Si": 0.03, "Hf": 0.0, "Tm": 0.01, "Po": 0.0}, "lowest_empty_state_shares": {"O": 0.48, "Si": 0.01, "Hf": 0.12, "Tm": 0.01, "Po": 0.37}, "threshold_shift_V": 0.449, "largest_force_left_eV_per_angstrom": 0.102, "dopants": {"Po": {"effective_coordination_number": 3.82, "oxygen_bond_angstrom": 2.066, "share_of_its_oxygens_on_Si": 0.25, "share_of_its_oxygens_on_Hf": 0.88}, "Tm": {"effective_coordination_number": 4.66, "oxygen_bond_angstrom": 2.162, "share_of_its_oxygens_on_Si": 0.52, "share_of_its_oxygens_on_Hf": 0.48}}, "Si_O_Si_bridges": 42, "oxygens_on_one_Si": 12, "O_O_bonds": 0}, "structure_from_the_learned_potentials": {"cell_angstrom": [10.5, 10.5, 29.0], "elements": "O O Si Si Si Si O Si O O O Si O O O O O O O O Si Si Si Si O O O O O O O Si O O O O O O Si O Si O O O Si Si Si Si O O Si Si Si O O O Si O O O O O O Si Si Si O O O O O O Hf O O O Hf O Hf O O Hf Hf O Hf O O O O Hf O Hf Hf O O O O O O O O O O O O O O O O Hf O O Hf Hf O Hf O O O O Hf Hf Hf O Hf Hf Hf Hf O O O O O O Hf O O O O Hf Hf O O Hf O O Tm Po Po Tm O Tm Tm Tm O Tm O O O O O O O O O", "tags": "010000111110011101010010010000100010011011011011111011111011000100110000112111222221222122211122112221212111111212222112121212211211222112112121111111111111111111111", "positions_angstrom": [[1.488, 1.186, 6.802], [4.4, 1.534, 9.862], [5.208, 3.607, 6.146], [2.001, 6.512, 8.367], [0.108, 1.765, 7.496], [2.524, 10.424, 6.576], [0.904, 1.957, 12.666], [5.912, 1.994, 10.315], [1.523, 6.294, 12.546], [1.93, 0.746, 10.718], [5.473, 4.671, 12.442], [10.142, 4.735, 7.796], [2.964, 9.984, 8.095], [9.29, 10.46, 10.513], [3.957, 9.576, 10.26], [2.045, 8.198, 16.878], [0.076, 7.246, 5.002], [2.519, 5.511, 16.868], [6.92, 10.474, 6.014], [0.326, 8.932, 18.678], [5.449, 0.636, 6.348], [6.545, 5.991, 6.288], [1.336, 5.544, 13.98], [3.738, 6.014, 6.011], [5.057, 3.62, 7.762], [6.351, 3.473, 9.777], [7.717, 6.801, 5.532], [5.443, 2.107, 5.669], [2.614, 6.814, 5.178], [1.752, 9.341, 5.644], [2.157, 6.902, 9.911], [5.653, 4.68, 8.826], [9.348, 0.839, 6.987], [1.266, 7.563, 7.371], [3.181, 0.184, 12.624], [9.539, 5.99, 6.976], [3.376, 6.123, 7.596], [4.15, 9.978, 15.393], [5.945, 5.788, 11.335], [9.103, 8.836, 6.117], [2.657, 9.847, 11.221], [0.215, 1.941, 9.059], [10.342, 3.314, 7.016], [8.077, 7.817, 13.188], [4.843, 3.211, 12.735], [9.23, 7.217, 5.932], [9.077, 5.202, 10.593], [1.432, 6.719, 16.688], [5.004, 5.572, 10.015], [9.13, 4.641, 9.072], [2.331, 1.597, 12.127], [4.172, 0.146, 8.973], [1.153, 7.082, 11.192], [7.242, 8.818, 10.68], [5.724, 7.216, 12.021], [10.15, 6.498, 10.792], [6.904, 8.354, 12.203], [7.96, 9.428, 8.212], [5.818, 2.103, 11.977], [6.998, 0.873, 9.952], [6.523, 4.466, 5.72], [3.907, 4.44, 5.583], [3.986, 0.092, 5.829], [7.942, 10.004, 9.811], [1.427, 7.761, 5.754], [8.323, 10.082, 6.785], [2.615, 4.674, 14.308], [1.576, 8.67, 11.502], [5.176, 6.732, 5.821], [1.083, 5.178, 8.407], [6.45, 5.825, 7.938], [5.37, 0.556, 7.968], [5.713, 9.837, 18.44], [7.569, 6.322, 18.427], [7.56, 4.298, 22.175], [6.893, 0.66, 15.233], [6.538, 6.334, 16.602], [9.486, 5.736, 20.107], [7.56, 8.079, 23.554], [0.565, 6.832, 21.973], [4.06, 4.304, 22.185], [5.811, 5.414, 22.459], [4.058, 8.082, 23.56], [6.348, 4.143, 16.845], [5.81, 0.17, 22.467], [0.56, 4.303, 22.184], [9.31, 1.533, 23.947], [3.907, 0.483, 18.371], [2.309, 1.538, 23.954], [4.06, 2.834, 23.578], [5.81, 1.535, 23.945], [7.321, 2.207, 16.332], [7.676, 7.626, 20.015], [2.364, 2.874, 20.18], [2.31, 9.23, 23.991], [2.31, 3.982, 23.998], [4.883, 2.825, 14.314], [8.148, 3.328, 14.86], [9.306, 3.978, 23.996], [0.563, 9.557, 22.175], [4.052, 1.585, 21.991], [4.068, 3.424, 18.299], [2.308, 6.788, 23.938], [5.003, 6.237, 15.327], [7.558, 1.58, 21.989], [0.926, 0.763, 18.116], [4.129, 8.552, 18.162], [4.851, 6.052, 18.104], [7.771, 9.495, 18.74], [5.808, 4.364, 18.893], [5.793, 8.35, 19.989], [4.048, 6.833, 21.974], [9.52, 10.258, 17.85], [0.562, 8.08, 23.559], [5.812, 9.226, 23.986], [2.31, 0.176, 22.472], [7.56, 9.553, 22.168], [9.379, 8.29, 20.601], [9.318, 9.544, 16.107], [4.058, 9.557, 22.175], [2.295, 9.659, 18.528], [0.56, 2.833, 23.579], [4.042, 1.828, 19.844], [9.311, 6.783, 23.926], [0.712, 1.715, 19.875], [9.31, 5.414, 22.458], [2.31, 5.42, 22.463], [4.179, 7.105, 19.79], [5.706, 5.702, 20.409], [5.813, 3.98, 23.997], [0.254, 3.5, 18.924], [2.257, 0.359, 20.341], [5.808, 6.786, 23.925], [0.562, 1.585, 21.992], [7.56, 2.831, 23.575], [2.393, 5.787, 20.252], [9.313, 0.889, 20.172], [9.309, 9.223, 23.984], [8.179, 6.174, 15.524], [7.417, 1.65, 19.772], [9.312, 0.17, 22.468], [2.406, 8.242, 19.984], [7.558, 6.826, 21.971], [0.527, 7.375, 19.943], [0.474, 6.345, 18.002], [7.806, 3.624, 19.261], [4.071, 4.419, 15.753], [8.519, 4.986, 13.815], [9.239, 4.764, 18.304], [2.208, 4.429, 18.738], [7.546, 5.727, 10.952], [7.686, 9.085, 14.948], [10.104, 1.822, 10.974], [5.088, 0.515, 13.976], [6.294, 9.548, 13.123], [4.059, 8.117, 16.036], [5.808, 0.381, 20.303], [0.994, 6.689, 15.132], [10.477, 4.637, 14.075], [5.728, 2.889, 20.268], [3.366, 2.853, 12.138], [9.34, 3.928, 11.555], [6.297, 8.369, 16.564], [8.809, 1.678, 17.502], [6.341, 1.347, 18.006]]}, "structure_after_r2SCAN": {"cell_angstrom": [10.5, 10.5, 29.0], "elements": "O O Si Si Si Si O Si O O O Si O O O O O O O O Si Si Si Si O O O O O O O Si O O O O O O Si O Si O O O Si Si Si Si O O Si Si Si O O O Si O O O O O O Si Si Si O O O O O O Hf O O O Hf O Hf O O Hf Hf O Hf O O O O Hf O Hf Hf O O O O O O O O O O O O O O O O Hf O O Hf Hf O Hf O O O O Hf Hf Hf O Hf Hf Hf Hf O O O O O O Hf O O O O Hf Hf O O Hf O O Tm Po Po Tm O Tm Tm Tm O Tm O O O O O O O O O", "tags": "010000111110011101010010010000100010011011011011111011111011000100110000112111222221222122211122112221212111111212222112121212211211222112112121111111111111111111111", "positions_angstrom": [[1.488, 1.186, 6.802], [4.407, 1.532, 9.86], [5.208, 3.607, 6.146], [2.001, 6.512, 8.367], [0.108, 1.765, 7.496], [2.524, 10.424, 6.576], [0.941, 1.865, 12.749], [5.932, 1.98, 10.294], [1.788, 6.211, 12.468], [1.957, 0.719, 10.772], [5.516, 4.636, 12.427], [10.142, 4.735, 7.796], [2.964, 9.984, 8.095], [9.322, 10.398, 10.493], [3.983, 9.564, 10.254], [2.455, 8.264, 16.667], [0.076, 7.246, 5.002], [3.079, 5.705, 16.719], [6.92, 10.474, 6.014], [0.783, 8.974, 18.481], [5.449, 0.636, 6.348], [6.545, 5.991, 6.288], [1.741, 5.462, 13.914], [3.738, 6.014, 6.011], [5.057, 3.62, 7.762], [6.371, 3.457, 9.754], [7.717, 6.801, 5.532], [5.443, 2.107, 5.669], [2.614, 6.814, 5.178], [1.752, 9.341, 5.644], [2.203, 6.924, 9.889], [5.653, 4.68, 8.826], [9.348, 0.839, 6.987], [1.266, 7.563, 7.371], [3.251, 0.138, 12.654], [9.539, 5.99, 6.976], [3.376, 6.123, 7.596], [4.478, 9.9, 15.404], [6.016, 5.757, 11.356], [9.103, 8.836, 6.117], [2.713, 9.819, 11.248], [0.234, 1.926, 9.06], [10.342, 3.314, 7.016], [8.226, 7.824, 13.108], [4.889, 3.193, 12.742], [9.23, 7.217, 5.932], [9.153, 5.191, 10.598], [1.862, 6.781, 16.538], [5.058, 5.576, 10.037], [9.144, 4.658, 9.079], [2.373, 1.539, 12.204], [4.172, 0.146, 8.973], [1.26, 7.05, 11.206], [7.278, 8.759, 10.627], [5.815, 7.189, 12.044], [10.239, 6.458, 10.872], [7.003, 8.32, 12.166], [7.96, 9.428, 8.212], [5.842, 2.085, 11.949], [7.03, 0.856, 9.955], [6.523, 4.466, 5.72], [3.907, 4.44, 5.583], [3.986, 0.092, 5.829], [7.956, 9.976, 9.796], [1.427, 7.761, 5.754], [8.323, 10.082, 6.785], [3.096, 4.722, 14.245], [1.637, 8.64, 11.551], [5.176, 6.732, 5.821], [1.083, 5.178, 8.407], [6.45, 5.825, 7.938], [5.37, 0.556, 7.968], [6.192, 9.852, 18.235], [8.054, 6.318, 18.277], [8.057, 4.346, 21.981], [7.164, 0.7, 15.094], [7.112, 6.37, 16.416], [9.978, 5.777, 19.945], [8.058, 8.127, 23.36], [1.062, 6.881, 21.779], [4.558, 4.352, 21.991], [6.308, 5.463, 22.264], [4.556, 8.13, 23.366], [6.88, 4.142, 16.683], [6.308, 0.219, 22.273], [1.058, 4.351, 21.99], [9.807, 1.581, 23.753], [4.402, 0.51, 18.184], [2.806, 1.586, 23.76], [4.557, 2.882, 23.384], [6.308, 1.583, 23.75], [7.759, 2.222, 16.164], [8.168, 7.673, 19.827], [2.857, 2.922, 19.966], [2.808, 9.278, 23.797], [2.807, 4.031, 23.803], [5.064, 2.776, 14.303], [8.526, 3.196, 14.55], [9.804, 4.027, 23.802], [1.06, 9.605, 21.98], [4.55, 1.633, 21.797], [4.55, 3.498, 18.059], [2.806, 6.836, 23.744], [5.608, 6.175, 15.142], [8.056, 1.629, 21.795], [1.409, 0.807, 17.915], [4.596, 8.561, 17.987], [5.387, 6.101, 17.877], [8.26, 9.52, 18.537], [6.31, 4.409, 18.719], [6.279, 8.392, 19.797], [4.546, 6.881, 21.78], [9.995, 10.315, 17.642], [1.059, 8.129, 23.365], [6.31, 9.274, 23.792], [2.808, 0.224, 22.278], [8.058, 9.601, 21.974], [9.86, 8.341, 20.43], [9.734, 9.606, 15.907], [4.556, 9.606, 21.98], [2.771, 9.699, 18.297], [1.057, 2.882, 23.385], [4.525, 1.864, 19.65], [9.809, 6.831, 23.732], [1.204, 1.747, 19.682], [9.808, 5.462, 22.264], [2.807, 5.468, 22.269], [4.664, 7.148, 19.595], [6.185, 5.747, 20.216], [6.311, 4.028, 23.803], [0.724, 3.531, 18.751], [2.747, 0.403, 20.138], [6.306, 6.834, 23.731], [1.059, 1.633, 21.798], [8.057, 2.88, 23.381], [2.906, 5.831, 20.065], [9.8, 0.929, 19.964], [9.806, 9.272, 23.79], [8.808, 5.983, 15.506], [7.894, 1.683, 19.611], [9.809, 0.218, 22.273], [2.883, 8.291, 19.774], [8.056, 6.875, 21.776], [1.006, 7.436, 19.765], [0.966, 6.339, 17.86], [8.293, 3.644, 19.09], [4.591, 4.432, 15.738], [9.023, 4.904, 13.722], [9.717, 4.783, 18.156], [2.658, 4.485, 18.553], [7.626, 5.666, 11.01], [8.053, 9.242, 14.758], [10.179, 1.737, 10.992], [5.273, 0.516, 13.958], [6.437, 9.559, 13.043], [4.519, 7.975, 15.912], [6.296, 0.419, 20.115], [1.328, 6.619, 15.028], [10.946, 4.47, 14.012], [6.196, 2.934, 20.079], [3.394, 2.8, 12.206], [9.492, 3.914, 11.547], [6.788, 8.383, 16.377], [9.299, 1.744, 17.267], [6.832, 1.364, 17.845]]}, "notes_on_the_results": {"known_limit": "Where our DFT code holds a lanthanide's 4f shell in the core, it uses pslibrary's PAW files with an added f projector. That projector was set by agreement with VASP, so a repeat in VASP isn't wholly independent. "}, "run_times": ["melt and quench of 2 cells with the learned potential PET-MAD, 64 runs (165 atoms): 2,279 to 7,648 s each on 4 vCPUs (AMD EPYC, Intel Xeon).", "r²SCAN relaxation in our DFT code, 127 runs (165 atoms): 363 to 1,879 s each on 16 vCPUs (AMD EPYC, Intel Xeon).", "HSE06 single point in our DFT code, 4 runs (165 atoms): 775 to 1,304 s each on 16 vCPUs (AMD EPYC, Intel Xeon)."]}